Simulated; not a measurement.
{"material": "Sr2Nb5O9", "space_group": "P4/mmm (123)", "method": "Plane-wave PAW DFT in our DFT code, on a perfect, fully ordered crystal, which may really be disordered, or stable only at another pressure or temperature. The main method, r²SCAN, relaxed it at 0 K within its space group, and searched its primitive cell for a lower electronic or magnetic state. Its Fermi surface is in r²SCAN, PBEsol, LAK (the meta-GGA of Lebeda, Aschebrock and Kümmel), HSE06 and r²SCAN with spin–orbit coupling, all from that structure and any moments, with no further search. Spin–orbit coupling is left out unless it's named. The interpolated bands were cut into sheets at a row of energies, for a thermal mean at 295 K, and Chambers's formula was summed over the electrons' semiclassical orbits on them, without magnetic breakdown. Except in any section on phonons, the scattering isn't calculated. Every state is assumed to have either the same mean free path λ or the same relaxation time, whose size then cancels from the weak-field Hall coefficient. The Hall tensors for assumed scattering in r²SCAN, PBEsol, LAK, HSE06 and r²SCAN with spin–orbit coupling, at 295 and 0 K, and any bands' parts of them, come instead from further runs, in which our own code summed the weak-field limit of Chambers's formula over the sheets' triangles, with no orbits. Those sheets were cut at the usual accuracy.", "definitions": "The Hall tensor R is that of E = (R B) × J, and is negative for electrons. Its mean is a third of its trace. The Hall density is 1/|eR|, from that mean, and counts the carriers only for a single round pocket. ρλ is the resistivity times an equal path, and its mean is that of the mean conductivity. The Hall mobility is the size of the mean R over the mean resistivity, so in an anisotropic metal it mixes directions. It's left out where the anisotropy is extreme, or puts it above the mobility for every choice of axes. The ballistic conductance is per area of the named plane. x lies along a, y in the plane of a and b, and z at right angles to both.", "tests": "Our tests, as shares of a Hall tensor's largest component (or of 0.5e-10 m³/C, if that is more), for assumed scattering: in the main method, finer meshes and sheets moved about 4,000 metals' tensors at 0 K by a median 0.3%, about one in 100 by over 10%, and the worst by 56%. Our own sum over the triangles stands in for the orbits where the usual sheets failed, where ρλ differs over tenfold between directions, or where the tensors at 0 and 295 K lie very far apart. In PBEsol, VASP with BoltzTraP2 repeated 131 cells of up to 8 atoms within a median 2.5% for equal paths and 5% for equal times, though a tenth were over about 20% off, and the worst 73%. The finer settings moved the mean transverse magnetoresistance at 100 T nm by a median 0.3% of itself and up to 20%, where it's over 0.001%. HSE06's k-mesh is twice as coarse as the others', and neither it nor the phonons' meshes were tested.", "lab_check": "Our Hall coefficients missed their lab check, which was fixed beforehand for equal paths. In 15 nonmagnetic compounds at room temperature, two of them silicides and none an aluminide, the main method's differed from the measured ones by a median 59%, with one sign wrong, and 5 of 14 elements' signs were wrong too. For equal times the compounds' differed by 57%, with no sign wrong. With the phonons' own scattering they differed by 39%, with no sign wrong, in the 14 that gave a value. Most of the measurements are of films or were read off figures, and three doubtful ones were left out. Other studies of three of our worst misses, which we looked for only afterwards, differ from those used by up to tenfold and lie nearer to ours, so these figures may overstate our errors up to twofold.", "doubts": ["Some of these results are doubtful; see the notes after them."], "with_the_phonons'_scattering": "Its phonons weren't calculated, so its stability is unchecked too.", "Hall_coefficient_at_295_K_for_assumed_scattering_1e-10_m3_C": {"r²SCAN": {"equal_mean_free_paths": {"field along a": -2.78, "field along c": -4.12, "mean": -3.23}, "equal_relaxation_times": {"field along a": -6.57, "field along c": -3.0, "mean": -5.38}}, "PBEsol": {"equal_mean_free_paths": {"field along a": -2.87, "field along c": -4.93, "mean": -3.55}, "equal_relaxation_times": {"field along a": -6.08, "field along c": -3.53, "mean": -5.23}}, "LAK": {"equal_mean_free_paths": {"field along a": -2.83, "field along c": -4.32, "mean": -3.33}, "equal_relaxation_times": {"field along a": -7.05, "field along c": -2.72, "mean": -5.61}}, "HSE06": {"equal_mean_free_paths": {"field along a": -3.14, "field along c": -4.63, "mean": -3.64}, "equal_relaxation_times": {"field along a": -7.26, "field along c": -2.71, "mean": -5.74}}, "r²SCAN with spin–orbit coupling": {"equal_mean_free_paths": {"field along a": -2.81, "field along c": -4.12, "mean": -3.25}, "equal_relaxation_times": {"field along a": -6.39, "field along c": -2.94, "mean": -5.24}}}, "its_mean_for_equal_paths": {"sign": "All 5 methods with a value have it negative, though they share that assumption.", "range_across_methods_1e-10_m3_C": 0.41, "as_percent_of_their_mean_size": 12.0}, "from_that_mean": {"r²SCAN": {"sign": "as of electrons", "Hall_density_1e22_per_cm3": 1.94, "Hall_density_per_atom": 0.251, "Hall_mobility_for_each_nm_of_path_cm2_V_s": 1.08}, "PBEsol": {"sign": "as of electrons", "Hall_density_1e22_per_cm3": 1.76, "Hall_density_per_atom": 0.228, "Hall_mobility_for_each_nm_of_path_cm2_V_s": 1.28}, "LAK": {"sign": "as of electrons", "Hall_density_1e22_per_cm3": 1.88, "Hall_density_per_atom": 0.243, "Hall_mobility_for_each_nm_of_path_cm2_V_s": 1.08}, "HSE06": {"sign": "as of electrons", "Hall_density_1e22_per_cm3": 1.72, "Hall_density_per_atom": 0.222, "Hall_mobility_for_each_nm_of_path_cm2_V_s": 1.13}, "r²SCAN with spin–orbit coupling": {"sign": "as of electrons", "Hall_density_1e22_per_cm3": 1.92, "Hall_density_per_atom": 0.249, "Hall_mobility_for_each_nm_of_path_cm2_V_s": 1.09}}, "by_band_in_r²SCAN_for_equal_paths": {"about": "The bands near the Fermi level, upwards in energy, but for those with next to no part. Two that a screw axis sticks together on a face of the zone count as one.", "bands": [{"percent_of_the_conductivity": 20.1, "part_of_the_mean_Hall_coefficient_1e-10_m3_C": 0.749}, {"percent_of_the_conductivity": 39.2, "part_of_the_mean_Hall_coefficient_1e-10_m3_C": -2.45}, {"percent_of_the_conductivity": 23.9, "part_of_the_mean_Hall_coefficient_1e-10_m3_C": -0.764}, {"percent_of_the_conductivity": 16.8, "part_of_the_mean_Hall_coefficient_1e-10_m3_C": -0.754}]}, "magnetoresistance": {"about": "The rise of the resistivity in a field, in % and to no finer than 0.001, for equal paths. It depends only on the field times the path. A mean is over fields and currents along x, y and z. These values have no lab check.", "transverse_mean": {"r²SCAN": {"100 T nm": 0.89, "1000 T nm": 49.0}, "PBEsol": {"100 T nm": 1.1, "1000 T nm": 49.0}, "LAK": {"100 T nm": 0.79, "1000 T nm": 50.0}, "HSE06": {"100 T nm": 0.63, "1000 T nm": 50.0}, "r²SCAN with spin–orbit coupling": {"100 T nm": 0.74, "1000 T nm": 48.0}}, "longitudinal_mean": {"PBEsol": {"100 T nm": 0.21, "1000 T nm": 2.0}, "LAK": {"100 T nm": 0.08, "1000 T nm": 0.64}, "HSE06": {"100 T nm": 0.004, "1000 T nm": 0.09}, "r²SCAN with spin–orbit coupling": {"100 T nm": 0.066, "1000 T nm": 0.77}}, "in_r²SCAN_at_100_T_nm": {"field along x": {"current along x": 0.027, "current along y": 0.043, "current along z": 2.4}, "field along y": {"current along x": 0.043, "current along y": 0.027, "current along z": 2.4}, "field along z": {"current along x": 0.26, "current along y": 0.26}}}, "Fermi_surface": {"r²SCAN": {"rho_lambda_1e-16_ohm_m2": {"along a": 21.4, "along c": 140.0, "mean": 29.9}, "mean_speed_1e5_m_s": 5.82, "ballistic_conductance_1e15_S_m2": {"(001)": 0.0797, "(100)": 0.318, "(110)": 0.294, "(101)": 0.301, "(111)": 0.288}}, "PBEsol": {"rho_lambda_1e-16_ohm_m2": {"along a": 20.4, "along c": 103.0, "mean": 27.8}, "mean_speed_1e5_m_s": 5.64, "ballistic_conductance_1e15_S_m2": {"(001)": 0.0971, "(100)": 0.337, "(110)": 0.311, "(101)": 0.319, "(111)": 0.305}}, "LAK": {"rho_lambda_1e-16_ohm_m2": {"along a": 21.8, "along c": 174.0, "mean": 30.8}, "mean_speed_1e5_m_s": 5.74, "ballistic_conductance_1e15_S_m2": {"(001)": 0.0705, "(100)": 0.311, "(110)": 0.287, "(101)": 0.294, "(111)": 0.281}}, "HSE06": {"rho_lambda_1e-16_ohm_m2": {"along a": 22.4, "along c": 240.0, "mean": 32.1}, "mean_speed_1e5_m_s": 6.87, "ballistic_conductance_1e15_S_m2": {"(001)": 0.0594, "(100)": 0.301, "(110)": 0.277, "(101)": 0.284, "(111)": 0.27}}, "r²SCAN with spin–orbit coupling": {"rho_lambda_1e-16_ohm_m2": {"along a": 21.4, "along c": 143.0, "mean": 29.9}, "mean_speed_1e5_m_s": 5.79, "ballistic_conductance_1e15_S_m2": {"(001)": 0.0786, "(100)": 0.318, "(110)": 0.294, "(101)": 0.301, "(111)": 0.287}}}, "at_0_K": {"Hall_coefficient_1e-10_m3_C": {"r²SCAN": {"equal_mean_free_paths": {"field along a": -2.75, "field along c": -4.11, "mean": -3.2}, "equal_relaxation_times": {"field along a": -6.61, "field along c": -3.01, "mean": -5.41}}}, "largest_change_of_a_component_with_finer_meshes_and_sheets_in_r²SCAN": {"equal_mean_free_paths": {"1e-10_m3_C": 0.019, "percent_of_the_largest_component": 0.5}, "equal_relaxation_times": {"1e-10_m3_C": 0.033, "percent_of_the_largest_component": 0.5}}}, "copper_calculated_likewise": {"Hall_coefficient_at_295_K_1e-10_m3_C": {"with_the_phonons'_scattering": {"r²SCAN": -0.399, "PBEsol": -0.389, "RPBE": -0.477}, "equal_mean_free_paths": {"r²SCAN": -0.357, "PBEsol": -0.358, "LAK": -0.35, "HSE06": -0.375}, "equal_relaxation_times": {"r²SCAN": -0.452, "PBEsol": -0.453, "LAK": -0.444, "HSE06": -0.472}}, "transverse_magnetoresistance_at_100_T_nm_percent": {"r²SCAN": 0.027, "PBEsol": 0.027, "LAK": 0.027, "HSE06": 0.028}}, "structure_in_r²SCAN": {"conventional_cell": {"lengths_A": [4.1498, 4.1498, 12.0387], "angles_deg": [90.0, 90.0, 90.0]}, "primitive_vectors_A": [[4.1498, 0.0, 0.0], [0.0, 4.1498, 0.0], [0.0, 0.0, 12.0387]], "fractional_sites": [["Sr", 0.0, 0.0, 0.1694], ["Sr", 0.0, 0.0, 0.8306], ["Nb", 0.5, 0.5, 0.0], ["Nb", 0.0, 0.5, 0.5], ["Nb", 0.5, 0.0, 0.5], ["Nb", 0.5, 0.5, 0.3353], ["Nb", 0.5, 0.5, 0.6647], ["O", 0.0, 0.0, 0.5], ["O", 0.0, 0.5, 0.0], ["O", 0.5, 0.0, 0.0], ["O", 0.5, 0.5, 0.1612], ["O", 0.5, 0.5, 0.8388], ["O", 0.0, 0.5, 0.3225], ["O", 0.5, 0.0, 0.3225], ["O", 0.0, 0.5, 0.6775], ["O", 0.5, 0.0, 0.6775]]}, "notes_on_the_results": {"doubts": ["In r²SCAN its ρλ differs 6.6-fold between directions, so a polycrystal's Hall coefficient can lie far from this mean."]}, "run_times": ["r²SCAN relaxation of the crystal, with a search for lower electronic states, in our DFT code (16 atoms): 139 s on 32 vCPUs (AMD EPYC).", "r²SCAN Fermi sheets at 295 K, with their orbits in a magnetic field, in our DFT code (16 atoms): 48 s on 16 vCPUs (AMD EPYC).", "r²SCAN Fermi sheets at 0 K, with their orbits in a magnetic field, in our DFT code, 2 runs (16 atoms): 36 to 173 s each on 16 vCPUs (Intel Xeon).", "PBEsol Fermi sheets at 295 K, with their orbits in a magnetic field, in our DFT code (16 atoms): 53 s on 16 vCPUs (AMD EPYC).", "LAK Fermi sheets at 295 K, with their orbits in a magnetic field, in our DFT code (16 atoms): 261 s on 16 vCPUs (Intel Xeon).", "HSE06 Fermi sheets at 295 K, with their orbits in a magnetic field, in our DFT code (16 atoms): 283 s on 16 vCPUs (Intel Xeon).", "r²SCAN with spin–orbit coupling Fermi sheets at 295 K, with their orbits in a magnetic field, in our DFT code (16 atoms): 105 s on 16 vCPUs (AMD EPYC).", "r²SCAN Fermi sheets at 295 K, for the sum over their triangles, in our DFT code (16 atoms): 59 s on 16 vCPUs (AMD EPYC).", "PBEsol Fermi sheets at 295 K, for the sum over their triangles, in our DFT code (16 atoms): 134 s on 16 vCPUs (AMD EPYC).", "LAK Fermi sheets at 295 K, for the sum over their triangles, in our DFT code (16 atoms): 68 s on 16 vCPUs (AMD EPYC).", "HSE06 Fermi sheets at 295 K, for the sum over their triangles, in our DFT code (16 atoms): 537 s on 16 vCPUs (Intel Xeon).", "r²SCAN with spin–orbit coupling Fermi sheets at 295 K, for the sum over their triangles, in our DFT code (16 atoms): 252 s on 16 vCPUs (AMD EPYC).", "r²SCAN Fermi sheets at 0 K, for the sum over their triangles, in our DFT code (16 atoms): 48 s on 16 vCPUs (AMD EPYC)."]}